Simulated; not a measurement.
{"title": "First ligand exchange, on hydroxylated α-Al₂O₃(0001), with 15.3 bridging OH per nm²: AlBr₃ monomer binds at O–H and loses Br as HBr", "sort": "first ligand exchange", "process": "Steps of this sort occur in a precursor's half-cycle of atomic layer deposition. These molecules and this surface are one of many combinations that were calculated for comparison, and need not be a working process.", "equation": "O–H* + AlBr₃ → O–AlBr₂* + HBr", "notation": "A star marks what is bound to the surface. AlBr₃ arrives as a monomer. Such compounds can form dimers or chains, and the energies leave out what it takes to part those.", "surface": "hydroxylated α-Al₂O₃(0001), with 15.3 bridging OH per nm²", "molecules": ["AlBr₃, aluminium tribromide", "HBr, hydrogen bromide"], "series": [{"series": "on several surfaces: AlBr₃ monomer binds at X–H and loses Br as HBr", "what_changes": "the surface", "here": "hydroxylated α-Al₂O₃(0001), with 15.3 bridging OH per nm²"}, {"series": "on hydroxylated α-Al₂O₃(0001), with 15.3 bridging OH per nm²: MBr₃ binds at O–H and loses Br as HBr", "what_changes": "the central atom M", "here": "Al (monomer)"}, {"series": "on hydroxylated α-Al₂O₃(0001), with 15.3 bridging OH per nm²: AlL₃ binds at O–H and loses L as HL", "what_changes": "the ligand L", "here": "Br (monomer)"}, {"series": "on hydroxylated α-Al₂O₃(0001), with 15.3 bridging OH per nm²: AlBr₃ monomer loses one Br after another, the first as it arrives from the gas", "what_changes": "the number of ligands already lost", "here": 0}], "method": {"slab": "The slab was cut from the bulk crystal, with 4 Al–O₃–Al layers, of which the lowest is held. Each outer Al was replaced by three H. Its back is bare and relaxed. The cell has r²SCAN+rVV10's own lattice constants. For this record DFT relaxed all but the 35 held atoms of the slab's 154 (Al₄₉H₂₁O₈₄), in a periodic cell of 12.58 by 12.58 Å at 120° (1.37 nm²) that is 22.5 Å high.", "dft": "Plane-wave PAW DFT in our DFT code, with a cutoff of 540 eV (around which the plane waves fade out), the Γ point alone, Gaussian smearing of 0.01 eV and a dipole correction. Each gas is one molecule in a box, at the same cutoff. Structures were converged on r²SCAN+rVV10's own forces, to 0.03 eV/Å unless a doubt says otherwise, by our optimiser, in which a learned potential only chooses the next point. Each energy is then a single point with a search for lower electronic states, magnetic ones included. The values in HSE06-D3(BJ), rev-vdW-DF2, RPBE and ωB97M-V are such single points on r²SCAN+rVV10's structures, and not those methods' own minima or saddles. RPBE has no dispersion term, so can put a state that dispersion binds, as it does a large adsorbed molecule, far too high.", "search": "Paths were searched with the potential PET-MAD (PET-MAD-S 1.6, learned from r²SCAN without spin), with D3(BJ) added. From 28 choices of reacting atoms it relaxed 204 poses with the bonds half made, tried to climb from 32 of them to saddles, and drove the bonds from 20 other starts, and found 10 paths, repeats included. The choices were of these sorts: at an OH bonded to two Al, with that group's own hydrogen; at an OH bonded to two Al, with the proton of a neighbour, an OH bonded to two Al; at an OH bonded to two Al, with that group's own hydrogen, from a start that also touches an OH bonded to two Al. A second learned potential made 161 further searches for saddles and relaxed 200 poses of the adsorbed gas. 4 of the lowest paths were then tried in DFT. The record gives one that runs downhill from the gas if there is one, and otherwise the lowest, preferring those without side reactions. Each saddle has a negative curvature in DFT, and was followed down on both sides. A lower path, or another reaction altogether, may exist. Any barrier between the gas and the path's start wasn't searched for in DFT.", "zero_point_terms": "They are harmonic, from the vibrations of 11 atoms at and around the reacting bonds, with all the others held. Each is for r²SCAN+rVV10's own states, and needn't suit a method whose value is between others.", "warnings": "The optimiser's points go through the program's interface for dynamics, which can warn of a trajectory's energy whenever the search jumps to an unrelated structure. A real change of electronic state at a given structure shows against its single point, and is then listed as a doubt."}, "known_errors": ["This sort of step missed our check against measurements. Against 4 measured apparent activation energies, of silanes with silica's OH and of water with Al–CH₃, with zero-point terms added, r²SCAN+rVV10 was off by 0.27 eV on average (31% of their mean size), and too low in 2. On the same structures the error was 0.26 eV (30%) in HSE06-D3(BJ), 0.28 eV (33%) in rev-vdW-DF2, 0.48 eV (56%) in RPBE. Of 5 differences over 0.3 eV between those cases, r²SCAN+rVV10 had the right sign in 3, and was off by 0.45 eV (55%) on average. One reference was measured in supercritical CO₂, and one is our slope through two measured rates. No barrier of a metal precursor, or on a nitride, was checked. As a rough test of energies, one molecule's ligand exchanges in r²SCAN+rVV10 released this share of a whole cycle's measured heat, which includes the film's condensation: 72% for Al₂O₃.", "In 97 random steps of this kind, searched with one potential, a second search with twice the tries found a path more than 0.1 eV lower, or one with no barrier, in 16, where barriers averaged 0.9 eV. Three slower ones hadn't ended, and neither search can find a mechanism that wasn't among its routes.", "On our structures, mostly of non-metals, VASP's single points repeated 133 of r²SCAN+rVV10's barriers to 0.008 eV on average (1% of their mean size), and 159 reaction energies to 0.012 eV (1%). A finer k-mesh moved such values by under 0.01 eV on average (under 1%), and by 0.17 eV at most.", "Energies are electronic ones, extrapolated to no smearing, with no zero-point, thermal or entropy terms and no spin–orbit coupling. They hold for this slab and coverage, and the slab's size wasn't varied for this case."], "reacting_bonds": {"site_and_mechanism": "at an OH bonded to two Al, with that group's own hydrogen, from a start that also touches an OH bonded to two Al", "bonds_to_form": ["H135–Br157", "Al155–O114"], "bonds_to_break": ["O114–H135"], "pairs_that_the_search_drew_together": ["Al155–O128"], "bonds_free_to_break_or_stay": ["Al155–Br157"]}, "outcome": "One saddle was found on the path. The path's largest rise is from the path's start to the products apart.", "values": [{"quantity": "barrier", "definition": "The energy of the saddle less that of the path's start.", "eV": {"r²SCAN+rVV10": 1.18, "HSE06-D3(BJ)": 1.23, "rev-vdW-DF2": 1.09, "RPBE": 1.09, "ωB97M-V": 1.26}, "agreement": "The slab's 4 methods with dispersion span 0.17 eV, or 14% of r²SCAN+rVV10's value.", "zero_point_term_to_add_eV": {"r²SCAN+rVV10": -0.16}}, {"quantity": "saddle's energy from the gas", "definition": "The energy of the saddle less that of the reactants apart. It's negative where the saddle lies below the gas's level.", "eV": {"r²SCAN+rVV10": -1.8, "HSE06-D3(BJ)": -2.04, "rev-vdW-DF2": -1.6, "RPBE": -0.16, "ωB97M-V": -1.75}, "agreement": "The slab's 4 methods with dispersion agree on the sign, and span 0.44 eV, or 24% of r²SCAN+rVV10's value. RPBE, without dispersion, has the same sign as r²SCAN+rVV10.", "zero_point_term_to_add_eV": {"r²SCAN+rVV10": -0.12}}, {"quantity": "reverse barrier", "definition": "The energy of the saddle less that of the path's end.", "eV": {"r²SCAN+rVV10": 0.35, "HSE06-D3(BJ)": 0.38, "rev-vdW-DF2": 0.39, "RPBE": 0.63, "ωB97M-V": 0.37}, "agreement": "The slab's 4 methods with dispersion span 0.04 eV, or 11% of r²SCAN+rVV10's value.", "zero_point_term_to_add_eV": {"r²SCAN+rVV10": -0.01}}, {"quantity": "largest rise", "definition": "Each method's own largest rise from one state to a later one, between the reactants and the products, among the states that it calculated. In r²SCAN+rVV10 it's from the path's start to the products apart.", "eV": {"r²SCAN+rVV10": 1.41, "HSE06-D3(BJ)": 1.48, "rev-vdW-DF2": 1.25, "RPBE": 1.09, "ωB97M-V": 1.37}, "agreement": "The slab's 4 methods with dispersion span 0.23 eV, or 16% of r²SCAN+rVV10's value.", "zero_point_term_to_add_eV": {"r²SCAN+rVV10": -0.17}}, {"quantity": "adsorption energy", "definition": "The energy of the path's start less that of the reactants apart. It's negative where the gas binds, before it reacts. Only places near the reacting sites were searched.", "eV": {"r²SCAN+rVV10": -2.98, "HSE06-D3(BJ)": -3.27, "rev-vdW-DF2": -2.69, "RPBE": -1.25, "ωB97M-V": -3.0}, "agreement": "The slab's 4 methods with dispersion agree on the sign, and span 0.58 eV, or 19% of r²SCAN+rVV10's value. RPBE, without dispersion, has the same sign as r²SCAN+rVV10.", "zero_point_term_to_add_eV": {"r²SCAN+rVV10": 0.03}}, {"quantity": "reaction energy", "definition": "The energy of the products apart less that of the reactants apart. It's negative where the step releases energy. The surface after was relaxed from this path's end, and may not be in its lowest form.", "eV": {"r²SCAN+rVV10": -1.57, "HSE06-D3(BJ)": -1.79, "rev-vdW-DF2": -1.44, "RPBE": -0.59, "ωB97M-V": -1.63}, "agreement": "The slab's 4 methods with dispersion agree on the sign, and span 0.35 eV, or 22% of r²SCAN+rVV10's value. RPBE, without dispersion, has the same sign as r²SCAN+rVV10.", "zero_point_term_to_add_eV": {"r²SCAN+rVV10": -0.14}}, {"quantity": "reaction energy to the lowest product found", "definition": "The same equation's energy, to the lowest product of a separate search over sites and conformers, which a learned potential proposed and DFT relaxed. No path to that product was calculated. This case's series take this value. Its route or site, before it relaxed: with the Al set on three O of the face's, in a search over the places beside its anchor. In it O128 is bonded to Al155, Al109 and Al100; Al155 is bonded to O128, O116, O124, Br157 and Br158.", "eV": {"r²SCAN+rVV10": -1.86, "HSE06-D3(BJ)": -2.07, "rev-vdW-DF2": -1.72, "RPBE": -0.82, "ωB97M-V": -1.93}, "agreement": "The slab's 4 methods with dispersion agree on the sign, and span 0.35 eV, or 19% of r²SCAN+rVV10's value. RPBE, without dispersion, has the same sign as r²SCAN+rVV10."}, {"quantity": "reaction energy before anything leaves", "definition": "The energy of the path's end less that of the reactants apart.", "eV": {"r²SCAN+rVV10": -2.14, "HSE06-D3(BJ)": -2.41, "rev-vdW-DF2": -1.99, "RPBE": -0.79, "ωB97M-V": -2.12}, "agreement": "The slab's 4 methods with dispersion agree on the sign, and span 0.42 eV, or 20% of r²SCAN+rVV10's value. RPBE, without dispersion, has the same sign as r²SCAN+rVV10.", "zero_point_term_to_add_eV": {"r²SCAN+rVV10": -0.11}}, {"quantity": "desorption energy of what leaves", "definition": "The energy of the products apart less that of the path's end. It includes the surface's relaxation afterwards, and no barrier to it was searched for.", "eV": {"r²SCAN+rVV10": 0.57, "HSE06-D3(BJ)": 0.63, "rev-vdW-DF2": 0.56, "RPBE": 0.2, "ωB97M-V": 0.48}, "agreement": "The slab's 4 methods with dispersion agree on the sign, and span 0.15 eV, or 26% of r²SCAN+rVV10's value. RPBE, without dispersion, has the same sign as r²SCAN+rVV10.", "zero_point_term_to_add_eV": {"r²SCAN+rVV10": -0.03}}], "rate_constants": {"about": "log₁₀ of rates in s⁻¹ over one saddle at one site, by harmonic transition-state theory. Each takes its method's energies, and r²SCAN+rVV10's quantum vibrations of the atoms that the zero-point terms cover, with those under 50 cm⁻¹ raised to that. The spread is that of the methods with dispersion. It isn't the whole error, since tunnelling, other paths, anharmonic motion and the other atoms' entropy are left out. None is given where a barrier is too low for the theory, or from a molecule that the method binds by under 3kT. They haven't been checked against measurements, and aren't rates of growth or etching.", "tables": [{"of": "From the path's start over the saddle. The molecule can desorb instead, so this doesn't rank gases by how readily they react. The products lie above this saddle, so the whole step can be far slower.", "rates": [{"celsius": 100, "log10_per_second": {"r²SCAN+rVV10": -0.9, "HSE06-D3(BJ)": -1.6, "rev-vdW-DF2": 0.3, "RPBE": 0.3, "ωB97M-V": -2.0}, "spread_in_decades": 2.3}, {"celsius": 200, "log10_per_second": {"r²SCAN+rVV10": 2.1, "HSE06-D3(BJ)": 1.5, "rev-vdW-DF2": 3.0, "RPBE": 3.0, "ωB97M-V": 1.2}, "spread_in_decades": 1.8}, {"celsius": 300, "log10_per_second": {"r²SCAN+rVV10": 4.0, "HSE06-D3(BJ)": 3.6, "rev-vdW-DF2": 4.8, "RPBE": 4.8, "ωB97M-V": 3.3}, "spread_in_decades": 1.5}, {"celsius": 400, "log10_per_second": {"r²SCAN+rVV10": 5.4, "HSE06-D3(BJ)": 5.0, "rev-vdW-DF2": 6.1, "RPBE": 6.0, "ωB97M-V": 4.8}, "spread_in_decades": 1.3}]}, {"of": "Backwards from the path's end over the saddle. The molecule can desorb instead, so this doesn't rank gases by how readily they react.", "rates": [{"celsius": 100, "log10_per_second": {"r²SCAN+rVV10": 7.7, "HSE06-D3(BJ)": 7.3, "rev-vdW-DF2": 7.1, "RPBE": 3.9, "ωB97M-V": 7.4}, "spread_in_decades": 0.6}, {"celsius": 200, "log10_per_second": {"r²SCAN+rVV10": 8.7, "HSE06-D3(BJ)": 8.3, "rev-vdW-DF2": 8.2, "RPBE": 5.6, "ωB97M-V": 8.4}, "spread_in_decades": 0.5}, {"celsius": 300, "log10_per_second": {"r²SCAN+rVV10": 9.3, "HSE06-D3(BJ)": 9.0, "rev-vdW-DF2": 8.9, "RPBE": 6.8, "ωB97M-V": 9.1}, "spread_in_decades": 0.4}, {"celsius": 400, "log10_per_second": {"r²SCAN+rVV10": 9.7, "HSE06-D3(BJ)": 9.5, "rev-vdW-DF2": 9.4, "RPBE": null, "ωB97M-V": 9.5}, "spread_in_decades": 0.3}]}]}, "states": {"about": "All of these are r²SCAN+rVV10's, unless a key names another method. An atom's number is its place in the cell, and a bonded neighbour is any atom within about 1.3 times the sum of the covalent radii, which at a saddle can be a mere contact. Energies count from the surface before the step, with any arriving gas far away. An imaginary wavenumber is from DFT's curvature along a direction that the optimiser's model gave, so its size is a lower limit. Stiff vibrations are the harmonic ones above 1300 cm⁻¹, of the atoms around the reacting bonds alone. A slab's gap and edges are those of the whole thin slab at its k-points, surface states and underside included, so they aren't the material's own. Where a molecule has no bound empty level, its LUMO is a state of its box. The dipole is the whole cell's, and is positive where its positive end is on top.", "in_order": [{"state": "the surface before the step", "is": "a minimum", "lengths_Å": {"O114–H135": 0.96}, "stiff_vibrations_per_cm": [3614, 3838], "bonded_neighbours_Å": {"O114": "H135 0.96, Al110 1.83, Al100 1.94", "O128": "H151 0.97, Al109 1.82, Al100 1.93", "H135": "O114 0.96"}, "bader_charges_e": {"O114": -1.43, "O128": -1.5, "H135": 0.57}, "gap_eV": {"r²SCAN+rVV10": 5.0, "HSE06-D3(BJ)": 5.69}, "band_edges_from_the_vacuum_eV": {"r²SCAN+rVV10": {"highest_filled": -5.57, "lowest_empty": -0.57}, "HSE06-D3(BJ)": {"highest_filled": -6.32, "lowest_empty": -0.63}}, "dipole_e_Å": 0.84}, {"state": "the arriving gas", "is": "a molecule of AlBr₃", "lengths_Å": {"Al155–Br157": 2.22}, "bonded_neighbours_Å": {"Al155": "Br157 2.22, Br158 2.22, Br156 2.22", "Br157": "Al155 2.22"}, "bader_charges_e": {"Al155": 2.34, "Br157": -0.78}, "homo_lumo_gap_eV": {"r²SCAN+rVV10": 5.58, "HSE06-D3(BJ)": 6.13}}, {"state": "the path's start", "is": "a minimum", "energy_eV": -2.98, "lengths_Å": {"H135–Br157": 2.9, "Al155–O114": 1.99, "O114–H135": 0.98, "Al155–O128": 2.0, "Al155–Br157": 2.46}, "stiff_vibrations_per_cm": [3413, 3451], "bonded_neighbours_Å": {"O114": "H135 0.98, Al110 1.89, Al155 1.99, Al100 2.02", "O128": "H151 0.98, Al109 1.90, Al155 2.00, Al100 2.02", "H135": "O114 0.98", "Al155": "O114 1.99, O128 2.00, O121 2.01, Br158 2.41, Br156 2.46, Br157 2.46", "Br157": "Al155 2.46"}, "bader_charges_e": {"O114": -1.54, "O128": -1.55, "H135": 0.64, "Al155": 2.49, "Br157": -0.79, "sum over the atoms from the gas": 0.12}, "gap_eV": {"r²SCAN+rVV10": 4.57, "HSE06-D3(BJ)": 5.1}, "dipole_e_Å": -0.76, "other_bonds_since_the_reactants": "O121–Al155 formed"}, {"state": "the saddle", "is": "a saddle", "energy_eV": -1.8, "lengths_Å": {"H135–Br157": 1.54, "Al155–O114": 1.81, "O114–H135": 1.55, "Al155–O128": 1.85, "Al155–Br157": 3.32}, "angles_deg": {"O114–H135–Br157": 166, "Al155–Br157–H135": 40, "H135–O114–Al155": 88, "Br157–Al155–O114": 66}, "imaginary_wavenumber_per_cm": 136, "stiff_vibrations_per_cm": [1399, 3327], "bonded_neighbours_Å": {"O114": "Al155 1.81, Al110 1.84, Al100 2.09", "O128": "H151 0.99, Al155 1.85, Al109 1.86, Al100 2.13", "H135": "Br157 1.54", "Al155": "O114 1.81, O128 1.85, O121 2.06, Br156 2.36, Br158 2.40", "Br157": "H135 1.54"}, "bader_charges_e": {"O114": -1.63, "O128": -1.56, "H135": 0.33, "Al155": 2.5, "Br157": -0.4}, "gap_eV": {"r²SCAN+rVV10": 4.86, "HSE06-D3(BJ)": 5.41}, "dipole_e_Å": -0.57, "other_bonds_since_the_reactants": "O121–Al155 formed"}, {"state": "the path's end", "is": "a minimum", "energy_eV": -2.14, "lengths_Å": {"H135–Br157": 1.48, "Al155–O114": 1.77, "O114–H135": 3.54, "Al155–O128": 1.85, "Al155–Br157": 4.85}, "stiff_vibrations_per_cm": [1990, 3394], "bonded_neighbours_Å": {"O114": "Al155 1.77, Al110 1.80, Al100 1.89", "O128": "H151 0.99, Al155 1.85, Al109 1.87, Al100 2.37", "H135": "Br157 1.48", "Al155": "O114 1.77, O128 1.85, O121 1.98, Br156 2.37, Br158 2.44", "Br157": "H135 1.48"}, "bader_charges_e": {"O114": -1.7, "O128": -1.55, "H135": 0.24, "Al155": 2.51, "Br157": -0.29}, "gap_eV": {"r²SCAN+rVV10": 5.03, "HSE06-D3(BJ)": 5.57}, "dipole_e_Å": -0.42, "other_bonds_since_the_reactants": "O121–Al155 formed, and Al100–O128 parted"}, {"state": "the surface after the step", "is": "a minimum", "lengths_Å": {"Al155–O114": 1.77, "Al155–O128": 1.86}, "stiff_vibrations_per_cm": [3406], "bonded_neighbours_Å": {"O114": "Al155 1.77, Al110 1.79, Al100 1.89", "O128": "H151 0.98, Al155 1.86, Al109 1.86, Al100 2.33", "Al155": "O114 1.77, O128 1.86, O121 2.02, Br158 2.38, Br156 2.38"}, "bader_charges_e": {"O114": -1.7, "O128": -1.55, "Al155": 2.51}, "gap_eV": {"r²SCAN+rVV10": 4.78, "HSE06-D3(BJ)": 5.33}, "band_edges_from_the_vacuum_eV": {"r²SCAN+rVV10": {"highest_filled": -6.5, "lowest_empty": -1.72}, "HSE06-D3(BJ)": {"highest_filled": -7.02, "lowest_empty": -1.68}}, "dipole_e_Å": -0.37, "other_bonds_since_the_reactants": "O121–Al155 formed, and Al100–O128 parted"}, {"state": "the leaving gas", "is": "a molecule of HBr", "lengths_Å": {"H135–Br157": 1.42}, "stiff_vibrations_per_cm": [2637], "bonded_neighbours_Å": {"H135": "Br157 1.42", "Br157": "H135 1.42"}, "bader_charges_e": {"H135": 0.13, "Br157": -0.13}, "homo_lumo_gap_eV": {"r²SCAN+rVV10": 6.8, "HSE06-D3(BJ)": 7.32}}]}, "structures": {"about": "Positions in Å of the reacting groups and the atoms that hold them, with the vacuum along +z. The slab is periodic in its plane, so two bonded atoms may be printed a cell apart. The minima and saddles are r²SCAN+rVV10's.", "the path's start": "Al100 1.80 5.22 11.20; Al109 3.58 3.13 11.70; Al110 2.70 7.82 11.72; O114 1.57 6.62 12.64; O121 0.73 4.32 12.63; O128 3.13 4.71 12.64; H135 0.67 7.01 12.67; H151 3.91 5.30 12.66; Al155 1.81 5.25 14.05; Br156 1.86 3.15 15.34; Br157 -0.07 6.17 15.34; Br158 3.53 6.32 15.36", "the saddle": "Al100 1.79 5.23 11.20; Al109 3.61 3.09 11.68; Al110 2.66 7.77 11.80; O114 1.64 6.59 12.78; O121 0.79 4.32 12.56; O128 3.25 4.64 12.64; H135 0.98 7.33 13.98; H151 4.07 5.19 12.64; Al155 2.05 5.24 13.91; Br156 1.12 3.70 15.44; Br157 0.38 7.73 15.33; Br158 3.73 6.08 15.39", "the path's end": "Al100 1.75 5.27 11.15; Al109 3.61 3.12 11.72; Al110 2.65 7.75 11.77; O114 1.61 6.52 12.57; O121 0.76 4.30 12.56; O128 3.30 4.60 12.82; H135 1.61 8.48 15.50; H151 4.08 5.20 12.77; Al155 1.91 5.31 13.82; Br156 1.23 3.73 15.45; Br157 0.65 9.57 15.75; Br158 2.97 6.77 15.45"}, "run_times": ["search for the step's paths with the learned potential PET-MAD and D3(BJ) (158 atoms): 5,684 s on 16 vCPUs (AMD EPYC).", "first guesses at the step's saddles with the learned potential PET-MAD and D3(BJ) (158 atoms): 465 s on 16 vCPUs (Intel Xeon).", "searches for saddles and their ends with a learned potential, and not DFT, 3 runs (158 atoms): 32 to 250 s each on one shared H100.", "turning groups about their bonds, with no energies: 4 s on 4 vCPUs (Intel Xeon).", "relaxations with a learned potential, and not DFT, 2 runs (156 to 158 atoms): 20 to 43 s each on one shared H100.", "checks of the proposed structures with the learned potential PET-MAD and D3(BJ), 2 runs (158 atoms): 36 to 410 s each on 8 vCPUs (AMD EPYC, Intel Xeon).", "r²SCAN+rVV10 relaxation in our DFT code, with the learned potential PET-MAD choosing the steps, 12 runs (154 to 158 atoms): 35 to 177 s each on 16 vCPUs (AMD EPYC, Intel Xeon).", "r²SCAN+rVV10 single point in our DFT code, with a search for lower electronic states, 15 runs (154 to 158 atoms): 43 to 146 s each on 16 vCPUs (AMD EPYC, Intel Xeon).", "r²SCAN+rVV10 relaxation of a molecule in our DFT code, with the learned potential PET-MAD choosing the steps, 2 runs (2 to 4 atoms): 23 to 44 s each on 8 vCPUs (AMD EPYC, Intel Xeon).", "r²SCAN+rVV10 single point of a molecule in our DFT code, with a search for lower electronic states, 2 runs (2 to 4 atoms): 36 s each on 8 vCPUs (AMD EPYC, Intel Xeon).", "r²SCAN+rVV10 search for saddles and their ends in our DFT code, with the learned potential PET-MAD choosing the steps (158 atoms): 801 s on 16 vCPUs (AMD EPYC).", "search for the lowest product with the learned potential PET-MAD and D3(BJ) (158 atoms): 339 s on 16 vCPUs (Intel Xeon).", "relaxations with the learned potential PET-MAD and D3(BJ) (156 atoms): 166 s on 16 vCPUs (AMD EPYC).", "rev-vdW-DF2 single point in our DFT code, with a search for lower electronic states, 2 runs (154 to 156 atoms): 28 to 47 s each on 16 vCPUs (AMD EPYC).", "RPBE single point in our DFT code, with a search for lower electronic states, 2 runs (154 to 156 atoms): 21 to 36 s each on 16 vCPUs (AMD EPYC, Intel Xeon).", "HSE06-D3(BJ) single point in our DFT code, with a search for lower electronic states (156 atoms): 18 s on one H100.", "ωB97M-V single point in our DFT code, with a search for lower electronic states (156 atoms): 30 s on one H100.", "rev-vdW-DF2 single point of a molecule in our DFT code, with a search for lower electronic states, 2 runs (2 to 4 atoms): 11 to 15 s each on 8 vCPUs (AMD EPYC).", "RPBE single point of a molecule in our DFT code, with a search for lower electronic states, 2 runs (2 to 4 atoms): 6 to 15 s each on 8 vCPUs (AMD EPYC, Intel Xeon).", "HSE06-D3(BJ) single point of a molecule in our DFT code, with a search for lower electronic states, 2 runs (2 to 4 atoms): 9 to 18 s each on 8 vCPUs (AMD EPYC).", "ωB97M-V single point of a molecule in our DFT code, with a search for lower electronic states, 2 runs (2 to 4 atoms): 33 to 39 s each on 8 vCPUs (AMD EPYC).", "HSE06-D3(BJ) single point in our DFT code, with a search for lower electronic states (154 atoms): 16 s on one H200.", "ωB97M-V single point in our DFT code, with a search for lower electronic states (154 atoms): 19 s on one H200.", "rev-vdW-DF2 single points on 4 structures in our DFT code, with a search for lower electronic states (158 atoms): 152 s on 16 vCPUs (AMD EPYC).", "RPBE single points on 4 structures in our DFT code, with a search for lower electronic states (158 atoms): 97 s on 16 vCPUs (AMD EPYC).", "HSE06-D3(BJ) single points on 4 structures in our DFT code, with a search for lower electronic states (158 atoms): 591 s on 16 vCPUs (AMD EPYC).", "ωB97M-V single points on 4 structures in our DFT code, with a search for lower electronic states (158 atoms): 2,728 s on 16 vCPUs (AMD EPYC).", "r²SCAN+rVV10 force constants by finite differences in our DFT code, 5 runs (154 to 158 atoms): 318 to 1,333 s each on 16 vCPUs (AMD EPYC, Intel Xeon).", "r²SCAN+rVV10 force constants by finite differences in our DFT code, 2 runs (2 to 4 atoms): 62 to 65 s each on 8 vCPUs (AMD EPYC, Intel Xeon)."]}